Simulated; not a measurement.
{"property": "core-level binding energies and their shifts (XPS)", "surface": "hydroxylated anatase TiO₂(001), with 4.7 terminal OH per nm²", "species": "What this step leaves on the surface.", "step": "First ligand exchange, on hydroxylated anatase TiO₂(001), with 4.7 terminal OH per nm²: SiH₂(NEt₂)₂ binds at O–H and loses NEt₂ as HNEt₂", "equation": "O–H* + SiH₂(NEt₂)₂ → O–SiH₂(NEt₂)* + HNEt₂", "notation": "A star marks what is bound to the surface. NEt₂ is diethylamido.", "molecules": ["SiH₂(NEt₂)₂, bis(diethylamino)silane (BDEAS)", "HNEt₂, diethylamine"], "structure_from": "r²SCAN+rVV10 in our DFT code relaxed it, after a search with a learned potential. In that functional the step's energy is -1.09 eV, where a negative one is downhill. That doesn't show that the step occurs, and the product may have lower forms.", "series": ["Core levels after a step on several surfaces: SiH₂(NEt₂)₂ binds at X–H and loses NEt₂ as HNEt₂, changing the surface", "Core levels after a step on hydroxylated anatase TiO₂(001), with 4.7 terminal OH per nm²: SiH₂L₂ binds at O–H and loses L as HL, changing the ligand L"], "slab": "The slab was cut from the bulk crystal, with 4 trilayers, of which the lowest 2 are held. Split water has opened every third row of its Ti–O–Ti bridges, at places that were sought with the learned potential PET-MAD and ranked in r²SCAN+rVV10. Its back has the same ending, which is held too. Here its cell has 78 O, 36 Ti, 23 H, Si, 4 C and N in all, on 1.28 nm², which makes 0.78 of the added species per nm². The spacing of the opened rows is this cell's, and the slab leaves out the real clean face's reconstruction. One OH in six gives no hydrogen bond.", "definition": "A binding energy is the energy that takes one electron out of that atom's core shell, with the other electrons relaxed and the nuclei held, as in the main line of an X-ray photoelectron spectrum (XPS). It counts from the clean face's vacuum level, with the substrate's own lines held where they are on the clean face, as spectra are aligned in practice. A measured spectrum counts from the sample's Fermi level, and so lies several eV lower, so it's the distances between the lines here, the substrate's included, that compare with one. A shift is this line less the other, so that a positive one is a higher binding energy. Its initial-state part is the change in the depth of the shell's Kohn–Sham level without a hole, and its final-state part is the rest, which is negative where the hole is better screened. Satellites, multiplets and vibrations are left out.", "method": "Plane-wave PAW DFT in VASP 6.6.1, in r²SCAN, HSE06 and PBEsol, all on that one structure, with a cutoff of 450 eV, real-space projectors, Gaussian smearing of 0.05 eV, a shifted 2×2 mesh, and the Coulomb kernel cut off across the vacuum. The PAW files are O, Ti_sv, H, Si_GW, C and N_GW. Each energy is the difference of two self-consistent total energies, with and without the hole (ΔSCF). The hole is spherical and has no spin, and the rest of the core is frozen. The runs have no spin. The electron leaves the slab. Our own classical correction turns the thin slab, with a hole in every cell, into a thick solid with one hole. It treats the hole as a charge in a layered dielectric (after Komsa and Pasquarello, Phys. Rev. Lett. 110, 095505, 2013), whose permittivity is the slab's own answer to a field in r²SCAN. With a hole the bands' fillings are held, with few or no empty bands, so VASP's warnings of too few bands and of their order are expected. The energy is minimised until a step gains under 3 meV, or for at most 16 steps (twice, if those still gain over 30), in PBEsol from the ground state's orbitals, and then in each other functional from the last one's. That aims at the state which grows out of the ground state, though where the hole pulls an empty level down, electrons can drift into it. HSE06 took one point of that mesh, plus r²SCAN's change from there to the whole mesh. Charges are Bader's, from critic2, and count the hole's own. They're only a rough guide to a shift, since a hole makes its atom's basin swell, and the border between two atoms of one element moves easily. So a species' gain of Bader electrons overstates what the hole draws from the slab, most of all where its atom is bonded to the surface. A bond here is a distance within about 0.4 Å of the sum of two covalent radii. For H that is 0.3 Å, so a line's fragment may be named without an H that bridges to the surface.", "scale": "The calculation gives only differences, so each functional is made to match one measured line of each element, which no shift depends on: Si 2p3/2 at 107.1 eV in SiH4 gas (our estimate from the 107.3 eV that Ozaki et al., 2016 give for Si 2p, which we take for the doublet's centre); N 1s at 405.52 eV in NH3 gas (as given by Jana and Herbert, 2023); C 1s at 290.84 eV in CH4 gas (as given by Wang and Chong, 2025); O 1s at 539.9 eV in H2O gas (as given by Ozaki et al., 2016); Ti 2p3/2 at 453.8 eV from the Fermi level in titanium (as given by the X-Ray Data Booklet), with HSE06 made to match r²SCAN on TiCl4 gas instead. ", "known_errors": "Our lab check was on OH, water and small molecules on oxides, half of them on TiO₂. r²SCAN missed 14 measured shifts between two lines of one element in one sample by 0.30 eV on average, or 11% of their mean size (HSE06 by 0.31 eV and PBEsol by 0.29 eV), and by 1.1 at most, and had the right sign in 14 of the 14 of 0.2 eV or more. It missed 4 distances between lines of unlike elements by 0.34 eV on average, or 0.16% (HSE06 by 0.26 eV and PBEsol by 0.53 eV), and by 0.5 at most. That met our own marks. It had no case like this one, with such a species on this sort of substrate, so these values' errors may be larger. The scale of Ti is set in a metallic crystal, and carries over to other materials less well. On such scales r²SCAN's binding energies of gases were off from measurements by -0.1 to +0.1 eV for Sn, -1.2 to -0.3 eV for Ti, -1.1 to -0.3 eV for Cr, +0.3 to +0.4 eV for Fe and +0.2 to +0.9 eV for Co (at most 0.3%), and no other element was tested. A distance between such a line and another element's has that error too, and shifts between like compounds should be surer. On the molecules by which we chose the PAW files, r²SCAN's shifts differed on average from those of all-electron PySCF, whose whole core relaxes, by 0.18 eV for Si (7%; 6 molecules; 0.11 eV in the final-state part alone), 0.04 eV for N (1%; 8 molecules; 0.02 eV in the final-state part alone), 0.05 eV for C (1%; 10 molecules; 0.03 eV in the final-state part alone), 0.03 eV for O (2%; 8 molecules; 0.05 eV in the final-state part alone) and 0.09 eV for Ti (3%; 3 molecules; 0.10 eV in the final-state part alone). In tests on a few insulators and semiconductors, a line moved by 0.03 eV on average and 0.16 at most with the holes twice as far apart, at the same coverage (21 holes, in PBEsol); by 0.03 eV on average and 0.10 at most with a thicker slab (9 holes, in PBEsol); by 0.01 eV on average and 0.08 at most with a finer k-mesh (15 holes, in PBEsol); by 0.03 eV on average and 0.13 at most with a cutoff of 600 eV and exact projectors (9 holes, in r²SCAN). Between our thin slabs of one compound, the distance of the substrate's own lines from each other varies by up to about 0.4 eV (0.7 in SrTiO₃). No shift of a surface species from a free molecule was checked against measurements, and such a one also has the error of the face's vacuum level. The lines are for this coverage, and include the field of the species in the other cells. In three PBEsol tests outside metals, a quarter of the coverage moved a line by 0.14 to 0.37 eV, or 14 to 27% of the species' change to the vacuum level. A line also depends on its structure: bonds 0.02 Å shorter moved one molecule's Hf 4f by 0.22 eV.", "substrate": {"about": "Its own lines are of a hole on one atom near the clean slab's middle, which is only 5 Å under its outermost atoms, moved by their initial-state shifts to the mean of that element's atoms there.", "binding_energy_eV": {"Ti 2p3/2": {"r²SCAN": 463.5, "HSE06": 463.84, "PBEsol": 463.03}, "O 1s": {"r²SCAN": 535.65, "HSE06": 535.76, "PBEsol": 535.69}}, "standard_deviation_of_those_atoms'_levels_in_r²SCAN_eV": {"Ti": 0.06, "O": 0.12}, "electronic_permittivity_in_the_slab's_middle_in_r²SCAN": 5.7, "change_of_the_vacuum_level_from_the_clean_face's_in_r²SCAN_eV": -0.16}, "lines": [{"line": "Si 2p3/2", "atom": "Si1", "which_is": "Si in C4H12NSi, bonded to 2 H and N, and to O of the surface", "atoms_like_it_with_itself": 1, "bond_lengths_ang": {"H": [1.48, 1.48], "N": [1.69], "surface O": [1.68]}, "height_over_the_clean_face's_outermost_heavy_atom_ang": 1.7, "binding_energy_eV": {"r²SCAN": 106.31, "HSE06": 106.37, "PBEsol": 106.2}, "shifts": [{"from": "free SiH2(NEt2)2's Si bonded to 2 H and 2 N", "eV": {"r²SCAN": 0.19, "HSE06": 0.21, "PBEsol": 0.14}, "initial-state_part_in_r²SCAN_eV": 1.09, "final-state_part_in_r²SCAN_eV": -0.9}], "in_r²SCAN": {"bader_charge_without_and_with_the_hole_e": [2.89, 2.52], "species'_gain_of_bader_electrons_with_the_hole": 0.24, "correction_for_the_hole's_images_already_included_eV": 2.89}}, {"line": "N 1s", "atom": "N2", "which_is": "N in C4H12NSi, bonded to 2 C and Si", "atoms_like_it_with_itself": 1, "bond_lengths_ang": {"C": [1.46, 1.46], "Si": [1.69]}, "height_over_the_clean_face's_outermost_heavy_atom_ang": 2.1, "binding_energy_eV": {"r²SCAN": 403.35, "HSE06": 403.4, "PBEsol": 403.49}, "shifts": [{"from": "free SiH2(NEt2)2's N bonded to 2 C and Si", "eV": {"r²SCAN": -0.19, "HSE06": -0.17, "PBEsol": -0.22}, "initial-state_part_in_r²SCAN_eV": 0.73, "final-state_part_in_r²SCAN_eV": -0.92}], "in_r²SCAN": {"bader_charge_without_and_with_the_hole_e": [-1.58, -1.34], "species'_gain_of_bader_electrons_with_the_hole": 0.11, "correction_for_the_hole's_images_already_included_eV": 2.96}}, {"line": "C 1s", "atom": "C3", "which_is": "C in C4H12NSi, bonded to 2 H, N and C", "atoms_like_it_with_itself": 2, "bond_lengths_ang": {"H": [1.09, 1.1], "N": [1.46], "C": [1.52]}, "height_over_the_clean_face's_outermost_heavy_atom_ang": 1.8, "binding_energy_eV": {"r²SCAN": 290.62, "HSE06": 290.67, "PBEsol": 290.6}, "shifts": [{"from": "free SiH2(NEt2)2's C bonded to 2 H, N and C", "eV": {"r²SCAN": -0.55, "HSE06": -0.53, "PBEsol": -0.58}, "initial-state_part_in_r²SCAN_eV": 0.46, "final-state_part_in_r²SCAN_eV": -1.01}], "in_r²SCAN": {"bader_charge_without_and_with_the_hole_e": [0.43, -0.72], "species'_gain_of_bader_electrons_with_the_hole": 0.08, "correction_for_the_hole's_images_already_included_eV": 2.96}}, {"line": "C 1s", "atom": "C4", "which_is": "C in C4H12NSi, bonded to 3 H and C", "atoms_like_it_with_itself": 2, "bond_lengths_ang": {"H": [1.09, 1.09, 1.09], "C": [1.52]}, "height_over_the_clean_face's_outermost_heavy_atom_ang": 3.0, "binding_energy_eV": {"r²SCAN": 289.82, "HSE06": 289.85, "PBEsol": 289.82}, "shifts": [{"from": "free SiH2(NEt2)2's C bonded to 3 H and C", "eV": {"r²SCAN": -0.38, "HSE06": -0.36, "PBEsol": -0.41}, "initial-state_part_in_r²SCAN_eV": 0.34, "final-state_part_in_r²SCAN_eV": -0.72}], "in_r²SCAN": {"bader_charge_without_and_with_the_hole_e": [0.04, -1.08], "species'_gain_of_bader_electrons_with_the_hole": 0.07, "correction_for_the_hole's_images_already_included_eV": 3.13}}, {"line": "O 1s", "atom": "O5", "which_is": "surface O bonded to Ti, and to Si of the species", "atoms_like_it_with_itself": 1, "bond_lengths_ang": {"Ti": [1.83], "species Si": [1.68]}, "hydrogen_bonds": ["accepted from O, 1.64 Å from the H"], "height_over_the_clean_face's_outermost_heavy_atom_ang": 0.1, "binding_energy_eV": {"r²SCAN": 536.28, "HSE06": 536.29, "PBEsol": 536.33}, "shifts": [{"from": "the substrate's own line", "eV": {"r²SCAN": 0.63, "HSE06": 0.53, "PBEsol": 0.64}, "initial-state_part_in_r²SCAN_eV": -0.18, "final-state_part_in_r²SCAN_eV": 0.81}], "in_r²SCAN": {"bader_charge_without_and_with_the_hole_e": [-1.38, -0.85], "correction_for_the_hole's_images_already_included_eV": 2.62}}], "agreement_of_the_functionals": {"shifts_whose_sign_they_agree_on": 5, "shifts_whose_sign_they_disagree_on": 0, "their_mean_span": "0.07 eV, or 17% of the shifts' mean size"}, "clean_face's_top_atoms'_binding_energies_in_r²SCAN_eV": ["O bonded to H and Ti, 0.1 Å deep: 536.17", "O bonded to H and Ti, 0.1 Å deep: 536.97", "O bonded to 2 Ti, 0.9 Å deep: 535.73", "O bonded to 3 Ti, 1.9 Å deep: 535.79", "O bonded to 3 Ti, 3.5 Å deep: 535.63"], "structure": {"about": "In Å, with z along the outward normal. The atoms with lines are numbered, and the rest of the species and the slab's nearest atoms follow.", "cell_ang": [[11.325, 0.0, 0.0], [0.0, 11.325, 0.0], [0.0, 0.0, 25.0]], "atoms": ["Si1 0.00 0.00 0.00", "N2 0.03 1.64 0.42", "C3 -1.13 2.49 0.12", "C4 -1.91 2.91 1.36", "O5 0.37 -0.35 -1.60", "H -1.37 -0.53 0.18", "H 1.03 -0.71 0.80", "C 1.95 3.22 0.05", "C 1.19 2.30 1.01", "H 2.32 2.66 -0.81", "H 1.32 4.04 -0.31", "H 2.80 3.67 0.56", "H 1.86 1.53 1.37", "H 0.87 2.88 1.89", "H -0.80 3.38 -0.43", "H -1.79 1.95 -0.56", "H -1.29 3.48 2.05", "H -2.29 2.04 1.88", "H -2.75 3.55 1.08", "H 0.51 -1.98 -1.78", "Ti 0.41 0.55 -3.19", "O 4.14 2.26 -2.60", "O -3.33 2.28 -2.61", "O 0.67 -2.95 -1.91", "O 0.39 2.24 -2.70", "O -1.51 0.26 -3.61", "O 2.29 0.26 -3.62", "O 0.39 5.55 -2.57", "O -3.71 -0.48 -1.79", "H -3.37 -2.03 -1.69", "O 2.29 3.94 -3.75", "Ti 0.40 3.94 -3.40", "Ti -3.38 0.60 -3.24", "Ti 4.18 3.90 -3.38", "O -1.48 3.95 -3.76", "H 2.86 -2.94 -1.63"]}, "run_times": ["the ground state of a slab in VASP, in PBEsol and then r²SCAN, with its answer to a field (143 atoms): 1,569 s on 16 vCPUs (AMD EPYC).", "the ground state of a slab in VASP, in PBEsol and then r²SCAN and then HSE06 (143 atoms): 4,082 s on 16 vCPUs (AMD EPYC).", "a core hole of a slab in VASP, in PBEsol and then r²SCAN, 5 runs (143 atoms): 638 to 1,056 s each on 16 vCPUs (AMD EPYC, Intel Xeon).", "a core hole of a slab in VASP, in PBEsol and then r²SCAN and then HSE06, 5 runs (143 atoms): 2,276 to 3,091 s each on 16 vCPUs (AMD EPYC, Intel Xeon)."]}